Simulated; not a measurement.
{"material": "amorphous Ho₂O₃ on GaN", "family": "amorphous insulators on GaN and silicon carbide", "design": {"channel": "GaN", "host": "Ho", "guest": null, "share": 0.1, "nitrogen": 0}, "what": "one periodic stack of amorphous Ho₂O₃ and GaN(0001), with two interfaces", "formula": "Ga120Ho40H18N120O69", "method": "Quenched from the melt with the learned potential PET-MAD, and partly relaxed in r²SCAN (our DFT code) with the channel's inner planes held. The barriers use this stack's line-up, HSE06 edges for the channel, and dielectric-dependent PBE0 edges for the vibrating glass. The channel is two mirrored halves, whose backs are capped with hydrogen and face each other across a gap.", "check_against_measurements": {"summary": "Barriers for holes were compared with 18 photoemission values from three groups, mostly of simple oxides on GaN. A change of insulator within one group's values was 0.63 eV off, against 1.03 eV for predicting no change, but among the metal oxides alone it was hardly better than predicting no change. Barriers for electrons failed the same check (1.6 eV off, no better than no change), and oxynitrides, the interface's own dipole and the other properties are unchecked.", "properties": {"barrier for holes": {"bar": "missed, with an error in a change of 0.63 eV, where 0.5 was allowed and predicting no change gives 1.03", "least_change_taken_as_resolved": "0.65 eV"}}, "failed": {"barrier for electrons": "an error in a change of 1.63 eV, against a bar of 0.50 and 1.60 for predicting no change"}}, "known_limit": "Against 12 measured cases on GaN and SiC, ten of this method's conduction edges were within about 0.8 eV, as often high as low. MgO's was about 3 eV too low, and that of an oxide of Al and Ti 1.5 eV too high. So a change in the barrier for electrons between insulators was no better than predicting none. Where our DFT code holds a lanthanide's 4f shell in the core, it uses pslibrary's PAW files with an added f projector. That projector was set by agreement with VASP, so a repeat in VASP isn't wholly independent.", "caveats": ["The learned potential treated Ho as Y. DFT has Ho with its 4f shell in the core, so the edges leave out any 4f levels.", "By our own rule, a cell is partly crystallised if its cations' strongest Bragg peak is over half a perfect crystal's. Glassy ones have 0.15 to 0.4 of it, and some lie between.", "The hybrid's gaps of these glasses can miss those of real films by about 2 eV either way. Silica's is 9.9 eV against a measured 8.9 (Afanas'ev and Stesmans, 2000), and MgO's barriers on GaN are 2.3 eV for holes and 0.1 for electrons, against a measured 1.2 and 2.8 (Supardan and colleagues, 2019)."], "quench_ps": 13.8, "partly_crystallised": false, "strongest_bragg_peak_of_the_cations": 0.34, "barriers_ev": {"electrons": 0.994, "holes": 1.096}, "r2scan_gap_at_one_k_point_ev": 2.361, "largest_force_left_ev_angstrom": 0.049, "structure_from_learned_potential": {"lattice_angstrom": [[9.567, 5.524, 0.0], [-9.567, 5.524, 0.0], [0.0, 0.0, 46.484]], "sites_fractional": [["Ga", 0.0026, 0.4978, 0.6047], ["Ga", 0.1657, 0.8313, 0.6044], ["Ga", 0.0022, 0.9978, 0.6033], ["Ga", 0.1666, 0.333, 0.606], ["Ga", 0.3365, 0.6669, 0.5959], ["Ga", 0.3323, 0.1656, 0.6041], ["Ga", 0.5041, 0.4997, 0.6067], ["Ga", 0.6696, 0.8294, 0.6018], ["Ga", 0.4993, 0.0018, 0.6024], ["Ga", 0.6705, 0.3327, 0.6025], ["Ga", 0.8338, 0.6666, 0.6042], ["Ga", 0.8305, 0.1593, 0.6036], ["N", 0.1678, 0.6649, 0.5898], ["N", 0.3302, 0.9983, 0.5897], ["N", 0.1682, 0.1693, 0.5902], ["N", 0.3363, 0.4986, 0.5907], ["N", 0.5025, 0.8346, 0.589], ["N", 0.5006, 0.3331, 0.5907], ["N", 0.6656, 0.6609, 0.5894], ["N", 0.835, 0.9967, 0.5891], ["N", 0.6681, 0.1644, 0.5887], ["N", 0.8386, 0.5017, 0.5901], ["N", 0.0002, 0.8307, 0.5895], ["N", 0.9997, 0.3303, 0.5908], ["Ga", 0.1647, 0.6665, 0.5471], ["Ga", 0.3324, 1.0, 0.5479], ["Ga", 0.1669, 0.1671, 0.5482], ["Ga", 0.3339, 0.4972, 0.5476], ["Ga", 0.5021, 0.8354, 0.5466], ["Ga", 0.5, 0.3334, 0.5484], ["Ga", 0.6664, 0.6649, 0.5478], ["Ga", 0.8343, 0.0002, 0.5475], ["Ga", 0.6675, 0.1668, 0.5473], ["Ga", 0.8342, 0.5006, 0.5481], ["Ga", 0.9996, 0.8329, 0.5479], ["Ga", 0.0001, 0.3328, 0.5485], ["N", 0.0, 0.5, 0.534], ["N", 0.1667, 0.8333, 0.534], ["N", 0.0, 0.0, 0.534], ["N", 0.1667, 0.3333, 0.534], ["N", 0.3333, 0.6667, 0.534], ["N", 0.3333, 0.1667, 0.534], ["N", 0.5, 0.5, 0.534], ["N", 0.6667, 0.8333, 0.534], ["N", 0.5, 0.0, 0.534], ["N", 0.6667, 0.3333, 0.534], ["N", 0.8333, 0.6667, 0.534], ["N", 0.8333, 0.1667, 0.534], ["Ga", 0.0, 0.5, 0.4918], ["Ga", 0.1667, 0.8333, 0.4918], ["Ga", 0.0, 0.0, 0.4918], ["Ga", 0.1667, 0.3333, 0.4918], ["Ga", 0.3333, 0.6667, 0.4918], ["Ga", 0.3333, 0.1667, 0.4918], ["Ga", 0.5, 0.5, 0.4918], ["Ga", 0.6667, 0.8333, 0.4918], ["Ga", 0.5, 0.0, 0.4918], ["Ga", 0.6667, 0.3333, 0.4918], ["Ga", 0.8333, 0.6667, 0.4918], ["Ga", 0.8333, 0.1667, 0.4918], ["N", 0.1667, 0.6667, 0.4781], ["N", 0.3333, 1.0, 0.4781], ["N", 0.1667, 0.1667, 0.4781], ["N", 0.3333, 0.5, 0.4781], ["N", 0.5, 0.8333, 0.4781], ["N", 0.5, 0.3333, 0.4781], ["N", 0.6667, 0.6667, 0.4781], ["N", 0.8333, 1.0, 0.4781], ["N", 0.6667, 0.1667, 0.4781], ["N", 0.8333, 0.5, 0.4781], ["N", 0.0, 0.8333, 0.4781], ["N", 1.0, 0.3333, 0.4781], ["Ga", 0.1667, 0.6667, 0.436], ["Ga", 0.3333, 1.0, 0.436], ["Ga", 0.1667, 0.1667, 0.436], ["Ga", 0.3333, 0.5, 0.436], ["Ga", 0.5, 0.8333, 0.436], ["Ga", 0.5, 0.3333, 0.436], ["Ga", 0.6667, 0.6667, 0.436], ["Ga", 0.8333, 1.0, 0.436], ["Ga", 0.6667, 0.1667, 0.436], ["Ga", 0.8333, 0.5, 0.436], ["Ga", 0.0, 0.8333, 0.436], ["Ga", 1.0, 0.3333, 0.436], ["N", 0.0, 0.5, 0.4222], ["N", 0.1667, 0.8333, 0.4222], ["N", 0.0, 0.0, 0.4222], ["N", 0.1667, 0.3333, 0.4222], ["N", 0.3333, 0.6667, 0.4222], ["N", 0.3333, 0.1667, 0.4222], ["N", 0.5, 0.5, 0.4222], ["N", 0.6667, 0.8333, 0.4222], ["N", 0.5, 0.0, 0.4222], ["N", 0.6667, 0.3333, 0.4222], ["N", 0.8333, 0.6667, 0.4222], ["N", 0.8333, 0.1667, 0.4222], ["Ga", 0.0, 0.5, 0.3801], ["Ga", 0.1667, 0.8333, 0.3801], ["Ga", 0.0, 0.0, 0.3801], ["Ga", 0.1667, 0.3333, 0.3801], ["Ga", 0.3333, 0.6667, 0.3801], ["Ga", 0.3333, 0.1667, 0.3801], ["Ga", 0.5, 0.5, 0.3801], ["Ga", 0.6667, 0.8333, 0.3801], ["Ga", 0.5, 0.0, 0.3801], ["Ga", 0.6667, 0.3333, 0.3801], ["Ga", 0.8333, 0.6667, 0.3801], ["Ga", 0.8333, 0.1667, 0.3801], ["N", 0.1667, 0.6667, 0.3663], ["N", 0.3333, 1.0, 0.3663], ["N", 0.1667, 0.1667, 0.3663], ["N", 0.3333, 0.5, 0.3663], ["N", 0.5, 0.8333, 0.3663], ["N", 0.5, 0.3333, 0.3663], ["N", 0.6667, 0.6667, 0.3663], ["N", 0.8333, 1.0, 0.3663], ["N", 0.6667, 0.1667, 0.3663], ["N", 0.8333, 0.5, 0.3663], ["N", 0.0, 0.8333, 0.3663], ["N", 1.0, 0.3333, 0.3663], ["H", 0.3333, 1.0, 0.3444], ["H", 0.1667, 0.1667, 0.3444], ["H", 0.3333, 0.5, 0.3444], ["H", 0.5, 0.8333, 0.3444], ["H", 0.6667, 0.6667, 0.3444], ["H", 0.6667, 0.1667, 0.3444], ["H", 0.8333, 0.5, 0.3444], ["H", 0.0, 0.8333, 0.3444], ["H", 1.0, 0.3333, 0.3444], ["Ga", 0.9976, 0.5049, 0.001], ["Ga", 0.1769, 0.8382, 0.001], ["Ga", 0.0081, 0.0028, 0.9993], ["Ga", 0.1644, 0.3373, 1.0], ["Ga", 0.3308, 0.6673, 0.9996], ["Ga", 0.3332, 0.1689, 0.0002], ["Ga", 0.5017, 0.4999, 0.0074], ["Ga", 0.6548, 0.8242, 0.9974], ["Ga", 0.5067, 0.0116, 0.9981], ["Ga", 0.6702, 0.3368, 0.9978], ["Ga", 0.8442, 0.6773, 0.9978], ["Ga", 0.8384, 0.1614, 0.0003], ["N", 0.1674, 0.6672, 0.0149], ["N", 0.3416, 0.0087, 0.0145], ["N", 0.1674, 0.1721, 0.0141], ["N", 0.3351, 0.5022, 0.0139], ["N", 0.4983, 0.8375, 0.0126], ["N", 0.5043, 0.334, 0.0139], ["N", 0.6703, 0.6678, 0.013], ["N", 0.8311, 0.9886, 0.0129], ["N", 0.6744, 0.1734, 0.0129], ["N", 0.8293, 0.5046, 0.0135], ["N", 0.0083, 0.838, 0.0139], ["N", 0.9983, 0.3356, 0.0141], ["Ga", 0.1666, 0.6668, 0.0562], ["Ga", 0.3349, 0.0009, 0.0559], ["Ga", 0.1664, 0.1669, 0.0558], ["Ga", 0.3317, 0.5003, 0.0566], ["Ga", 0.5002, 0.8346, 0.055], ["Ga", 0.5009, 0.3314, 0.0565], ["Ga", 0.6698, 0.6694, 0.056], ["Ga", 0.8331, 0.9979, 0.0551], ["Ga", 0.6676, 0.1675, 0.0552], ["Ga", 0.8323, 0.5005, 0.0553], ["Ga", 0.0012, 0.834, 0.0556], ["Ga", 0.9993, 0.3335, 0.0558], ["N", 0.0, 0.5, 0.0696], ["N", 0.1667, 0.8333, 0.0696], ["N", 0.0, 0.0, 0.0696], ["N", 0.1667, 0.3333, 0.0696], ["N", 0.3333, 0.6667, 0.0696], ["N", 0.3333, 0.1667, 0.0696], ["N", 0.5, 0.5, 0.0696], ["N", 0.6667, 0.8333, 0.0696], ["N", 0.5, 0.0, 0.0696], ["N", 0.6667, 0.3333, 0.0696], ["N", 0.8333, 0.6667, 0.0696], ["N", 0.8333, 0.1667, 0.0696], ["Ga", 0.0, 0.5, 0.1117], ["Ga", 0.1667, 0.8333, 0.1117], ["Ga", 0.0, 0.0, 0.1117], ["Ga", 0.1667, 0.3333, 0.1117], ["Ga", 0.3333, 0.6667, 0.1117], ["Ga", 0.3333, 0.1667, 0.1117], ["Ga", 0.5, 0.5, 0.1117], ["Ga", 0.6667, 0.8333, 0.1117], ["Ga", 0.5, 0.0, 0.1117], ["Ga", 0.6667, 0.3333, 0.1117], ["Ga", 0.8333, 0.6667, 0.1117], ["Ga", 0.8333, 0.1667, 0.1117], ["N", 0.1667, 0.6667, 0.1255], ["N", 0.3333, 1.0, 0.1255], ["N", 0.1667, 0.1667, 0.1255], ["N", 0.3333, 0.5, 0.1255], ["N", 0.5, 0.8333, 0.1255], ["N", 0.5, 0.3333, 0.1255], ["N", 0.6667, 0.6667, 0.1255], ["N", 0.8333, 1.0, 0.1255], ["N", 0.6667, 0.1667, 0.1255], ["N", 0.8333, 0.5, 0.1255], ["N", 0.0, 0.8333, 0.1255], ["N", 1.0, 0.3333, 0.1255], ["Ga", 0.1667, 0.6667, 0.1676], ["Ga", 0.3333, 1.0, 0.1676], ["Ga", 0.1667, 0.1667, 0.1676], ["Ga", 0.3333, 0.5, 0.1676], ["Ga", 0.5, 0.8333, 0.1676], ["Ga", 0.5, 0.3333, 0.1676], ["Ga", 0.6667, 0.6667, 0.1676], ["Ga", 0.8333, 1.0, 0.1676], ["Ga", 0.6667, 0.1667, 0.1676], ["Ga", 0.8333, 0.5, 0.1676], ["Ga", 0.0, 0.8333, 0.1676], ["Ga", 1.0, 0.3333, 0.1676], ["N", 0.0, 0.5, 0.1814], ["N", 0.1667, 0.8333, 0.1814], ["N", 0.0, 0.0, 0.1814], ["N", 0.1667, 0.3333, 0.1814], ["N", 0.3333, 0.6667, 0.1814], ["N", 0.3333, 0.1667, 0.1814], ["N", 0.5, 0.5, 0.1814], ["N", 0.6667, 0.8333, 0.1814], ["N", 0.5, 0.0, 0.1814], ["N", 0.6667, 0.3333, 0.1814], ["N", 0.8333, 0.6667, 0.1814], ["N", 0.8333, 0.1667, 0.1814], ["Ga", 0.0, 0.5, 0.2235], ["Ga", 0.1667, 0.8333, 0.2235], ["Ga", 0.0, 0.0, 0.2235], ["Ga", 0.1667, 0.3333, 0.2235], ["Ga", 0.3333, 0.6667, 0.2235], ["Ga", 0.3333, 0.1667, 0.2235], ["Ga", 0.5, 0.5, 0.2235], ["Ga", 0.6667, 0.8333, 0.2235], ["Ga", 0.5, 0.0, 0.2235], ["Ga", 0.6667, 0.3333, 0.2235], ["Ga", 0.8333, 0.6667, 0.2235], ["Ga", 0.8333, 0.1667, 0.2235], ["N", 0.1667, 0.6667, 0.2373], ["N", 0.3333, 1.0, 0.2373], ["N", 0.1667, 0.1667, 0.2373], ["N", 0.3333, 0.5, 0.2373], ["N", 0.5, 0.8333, 0.2373], ["N", 0.5, 0.3333, 0.2373], ["N", 0.6667, 0.6667, 0.2373], ["N", 0.8333, 1.0, 0.2373], ["N", 0.6667, 0.1667, 0.2373], ["N", 0.8333, 0.5, 0.2373], ["N", 0.0, 0.8333, 0.2373], ["N", 1.0, 0.3333, 0.2373], ["H", 0.3333, 1.0, 0.2592], ["H", 0.1667, 0.1667, 0.2592], ["H", 0.3333, 0.5, 0.2592], ["H", 0.5, 0.8333, 0.2592], ["H", 0.6667, 0.6667, 0.2592], ["H", 0.6667, 0.1667, 0.2592], ["H", 0.8333, 0.5, 0.2592], ["H", 0.0, 0.8333, 0.2592], ["H", 1.0, 0.3333, 0.2592], ["Ho", 0.6788, 0.1133, 0.7365], ["Ho", 0.9337, 0.381, 0.8626], ["O", 0.9449, 0.864, 0.7605], ["O", 0.6656, 0.3406, 0.9563], ["O", 0.1826, 0.7384, 0.9075], ["O", 0.6592, 0.8131, 0.6407], ["Ho", 0.7511, 0.8499, 0.7427], ["O", 0.4758, 0.3001, 0.7027], ["O", 0.9211, 0.8796, 0.9039], ["O", 0.4047, 0.7294, 0.6796], ["Ho", 0.2706, 0.2393, 0.804], ["O", 0.0206, 0.0015, 0.6423], ["O", 0.5037, 0.5019, 0.6468], ["Ho", 0.86, 0.1523, 0.802], ["O", 0.4868, 0.8162, 0.8987], ["Ho", 0.1801, 0.213, 0.9345], ["O", 0.2707, 0.8963, 0.7529], ["O", 0.7389, 0.9041, 0.7905], ["O", 0.1016, 0.6879, 0.7959], ["Ho", 0.6738, 0.6761, 0.6712], ["Ho", 0.1991, 0.5288, 0.6769], ["O", 0.0057, 0.8129, 0.7004], ["Ho", 0.2535, 0.0269, 0.8592], ["Ho", 0.095, 0.2713, 0.733], ["Ho", 0.3446, 0.8157, 0.7165], ["O", 0.8244, 0.1363, 0.6432], ["O", 0.5715, 0.2211, 0.7512], ["Ho", 0.3532, 0.1262, 0.7361], ["O", 0.1487, 0.1408, 0.6983], ["O", 0.9803, 0.5262, 0.9627], ["O", 0.8036, 0.4683, 0.6942], ["O", 0.2531, 0.0585, 0.908], ["O", 0.1836, 0.3556, 0.6452], ["Ho", 0.9246, 0.0387, 0.8721], ["O", 0.019, 0.5002, 0.645], ["O", 0.1576, 0.4806, 0.8497], ["O", 0.9332, 0.3789, 0.8089], ["O", 0.2211, 0.8623, 0.963], ["Ho", 0.9298, 0.8965, 0.8061], ["O", 0.5823, 0.1489, 0.8991], ["O", 0.3151, 0.6554, 0.9605], ["O", 0.3796, 0.9232, 0.8504], ["O", 0.5325, 0.0418, 0.9584], ["Ho", 0.4649, 0.225, 0.9253], ["Ho", 0.1654, 0.9741, 0.6714], ["O", 0.771, 0.9067, 0.6951], ["Ho", 0.7441, 0.1891, 0.9325], ["O", 0.9995, 0.2996, 0.6943], ["Ho", 0.5695, 0.6935, 0.8218], ["Ho", 0.3025, 0.6979, 0.8703], ["O", 0.8885, 0.5459, 0.8541], ["O", 0.8495, 0.5501, 0.7591], ["O", 0.6832, 0.321, 0.6411], ["Ho", 0.8438, 0.3184, 0.6687], ["Ho", 0.2831, 0.3875, 0.8721], ["O", 0.3412, 0.2035, 0.9621], ["Ho", 0.9753, 0.6492, 0.6713], ["Ho", 0.8212, 0.9268, 0.9401], ["O", 0.8774, 0.1466, 0.7526], ["Ho", 0.1252, 0.5051, 0.9346], ["O", 0.2864, 0.2638, 0.7552], ["Ho", 0.9497, 0.0896, 0.6736], ["Ho", 0.677, 0.4409, 0.73], ["O", 0.7401, 0.8575, 0.8519], ["Ho", 0.818, 0.526, 0.9335], ["Ho", 0.5123, 0.6164, 0.9119], ["O", 0.3323, 0.1633, 0.6445], ["O", 0.0869, 0.2306, 0.8932], ["Ho", 0.4013, 0.4958, 0.7503], ["O", 0.6239, 0.6187, 0.7287], ["O", 0.8087, 0.1527, 0.8488], ["O", 0.353, 0.002, 0.6974], ["O", 0.4954, 0.0017, 0.6413], ["O", 0.4756, 0.6009, 0.8632], ["O", 0.6207, 0.7805, 0.9578], ["Ho", 0.0912, 0.8671, 0.9302], ["O", 0.32, 0.2403, 0.8487], ["O", 0.6681, 0.1359, 0.6917], ["Ho", 0.3842, 0.8448, 0.9374], ["O", 0.0397, 0.1407, 0.8111], ["O", 0.1329, 0.6469, 0.7059], ["O", 0.9038, 0.394, 0.9104], ["O", 0.7741, 0.6719, 0.8179], ["Ho", 0.308, 0.8753, 0.8002], ["Ho", 0.8263, 0.7068, 0.8668], ["O", 0.5573, 0.8911, 0.7355], ["O", 0.8469, 0.1248, 0.9621], ["O", 0.2843, 0.5438, 0.9037], ["O", 0.3758, 0.7221, 0.814], ["O", 0.1536, 0.3547, 0.961], ["O", 0.1461, 0.8082, 0.6433], ["O", 0.6989, 0.5865, 0.9044], ["O", 0.0266, 0.9097, 0.8501], ["O", 0.7736, 0.0382, 0.9055], ["O", 0.1911, 0.4605, 0.7601], ["Ho", 0.5137, 0.1758, 0.6679], ["O", 0.8219, 0.6655, 0.6438], ["Ho", 0.3324, 0.3321, 0.6735], ["Ho", 0.0329, 0.7413, 0.7435], ["Ho", 0.8774, 0.5472, 0.8058], ["O", 0.2595, 0.0393, 0.8066], ["O", 0.3947, 0.3732, 0.9125], ["O", 0.8694, 0.7144, 0.9585], ["Ho", 0.6074, 0.0037, 0.8722], ["Ho", 0.1754, 0.528, 0.8025], ["Ho", 0.5966, 0.9242, 0.669], ["O", 0.416, 0.4857, 0.7973], ["O", 0.2924, 0.4464, 0.707], ["O", 0.0358, 0.0123, 0.959]]}, "structure_after_r2scan": {"lattice_angstrom": [[9.567, 5.524, 0.0], [-9.567, 5.524, 0.0], [0.0, 0.0, 46.484]], "sites_fractional": [["Ga", 0.0007, 0.4976, 0.6054], ["Ga", 0.1642, 0.8318, 0.6052], ["Ga", 0.0003, 0.9985, 0.6039], ["Ga", 0.1658, 0.3344, 0.6064], ["Ga", 0.3354, 0.6671, 0.5967], ["Ga", 0.3306, 0.1657, 0.6046], ["Ga", 0.5019, 0.4992, 0.6069], ["Ga", 0.667, 0.8303, 0.6028], ["Ga", 0.4988, 0.0015, 0.6035], ["Ga", 0.6678, 0.3318, 0.6031], ["Ga", 0.8331, 0.6671, 0.6041], ["Ga", 0.8301, 0.1607, 0.604], ["N", 0.1662, 0.6651, 0.5904], ["N", 0.3298, 0.9987, 0.5903], ["N", 0.1666, 0.1695, 0.5907], ["N", 0.3355, 0.499, 0.5907], ["N", 0.5012, 0.8349, 0.5893], ["N", 0.4988, 0.3329, 0.5909], ["N", 0.6644, 0.6622, 0.59], ["N", 0.8331, 0.9968, 0.5897], ["N", 0.6668, 0.1643, 0.5891], ["N", 0.8367, 0.5011, 0.5905], ["N", 0.9995, 0.8321, 0.5897], ["N", 0.9992, 0.3315, 0.591], ["Ga", 0.1645, 0.6666, 0.5475], ["Ga", 0.3325, 0.0001, 0.5483], ["Ga", 0.1667, 0.1672, 0.5485], ["Ga", 0.3338, 0.4975, 0.5478], ["Ga", 0.5019, 0.8355, 0.547], ["Ga", 0.4996, 0.3333, 0.5486], ["Ga", 0.6662, 0.6653, 0.5482], ["Ga", 0.8339, 0.0001, 0.5479], ["Ga", 0.6672, 0.1666, 0.5477], ["Ga", 0.8339, 0.5004, 0.5484], ["Ga", 0.9996, 0.8333, 0.5481], ["Ga", 1.0, 0.333, 0.5487], ["N", 0.0, 0.5, 0.534], ["N", 0.1667, 0.8333, 0.534], ["N", 0.0, 0.0, 0.534], ["N", 0.1667, 0.3333, 0.534], ["N", 0.3333, 0.6667, 0.534], ["N", 0.3333, 0.1667, 0.534], ["N", 0.5, 0.5, 0.534], ["N", 0.6667, 0.8333, 0.534], ["N", 0.5, 0.0, 0.534], ["N", 0.6667, 0.3333, 0.534], ["N", 0.8333, 0.6667, 0.534], ["N", 0.8333, 0.1667, 0.534], ["Ga", 0.0, 0.5, 0.4918], ["Ga", 0.1667, 0.8333, 0.4918], ["Ga", 0.0, 0.0, 0.4918], ["Ga", 0.1667, 0.3333, 0.4918], ["Ga", 0.3333, 0.6667, 0.4918], ["Ga", 0.3333, 0.1667, 0.4918], ["Ga", 0.5, 0.5, 0.4918], ["Ga", 0.6667, 0.8333, 0.4918], ["Ga", 0.5, 0.0, 0.4918], ["Ga", 0.6667, 0.3333, 0.4918], ["Ga", 0.8333, 0.6667, 0.4918], ["Ga", 0.8333, 0.1667, 0.4918], ["N", 0.1667, 0.6667, 0.4781], ["N", 0.3333, 1.0, 0.4781], ["N", 0.1667, 0.1667, 0.4781], ["N", 0.3333, 0.5, 0.4781], ["N", 0.5, 0.8333, 0.4781], ["N", 0.5, 0.3333, 0.4781], ["N", 0.6667, 0.6667, 0.4781], ["N", 0.8333, 1.0, 0.4781], ["N", 0.6667, 0.1667, 0.4781], ["N", 0.8333, 0.5, 0.4781], ["N", 0.0, 0.8333, 0.4781], ["N", 1.0, 0.3333, 0.4781], ["Ga", 0.1667, 0.6667, 0.436], ["Ga", 0.3333, 1.0, 0.436], ["Ga", 0.1667, 0.1667, 0.436], ["Ga", 0.3333, 0.5, 0.436], ["Ga", 0.5, 0.8333, 0.436], ["Ga", 0.5, 0.3333, 0.436], ["Ga", 0.6667, 0.6667, 0.436], ["Ga", 0.8333, 1.0, 0.436], ["Ga", 0.6667, 0.1667, 0.436], ["Ga", 0.8333, 0.5, 0.436], ["Ga", 0.0, 0.8333, 0.436], ["Ga", 1.0, 0.3333, 0.436], ["N", 0.0, 0.5, 0.4222], ["N", 0.1667, 0.8333, 0.4222], ["N", 0.0, 0.0, 0.4222], ["N", 0.1667, 0.3333, 0.4222], ["N", 0.3333, 0.6667, 0.4222], ["N", 0.3333, 0.1667, 0.4222], ["N", 0.5, 0.5, 0.4222], ["N", 0.6667, 0.8333, 0.4222], ["N", 0.5, 0.0, 0.4222], ["N", 0.6667, 0.3333, 0.4222], ["N", 0.8333, 0.6667, 0.4222], ["N", 0.8333, 0.1667, 0.4222], ["Ga", 0.0, 0.5, 0.3801], ["Ga", 0.1667, 0.8333, 0.3801], ["Ga", 0.0, 0.0, 0.3801], ["Ga", 0.1667, 0.3333, 0.3801], ["Ga", 0.3333, 0.6667, 0.3801], ["Ga", 0.3333, 0.1667, 0.3801], ["Ga", 0.5, 0.5, 0.3801], ["Ga", 0.6667, 0.8333, 0.3801], ["Ga", 0.5, 0.0, 0.3801], ["Ga", 0.6667, 0.3333, 0.3801], ["Ga", 0.8333, 0.6667, 0.3801], ["Ga", 0.8333, 0.1667, 0.3801], ["N", 0.1667, 0.6667, 0.3663], ["N", 0.3333, 1.0, 0.3663], ["N", 0.1667, 0.1667, 0.3663], ["N", 0.3333, 0.5, 0.3663], ["N", 0.5, 0.8333, 0.3663], ["N", 0.5, 0.3333, 0.3663], ["N", 0.6667, 0.6667, 0.3663], ["N", 0.8333, 1.0, 0.3663], ["N", 0.6667, 0.1667, 0.3663], ["N", 0.8333, 0.5, 0.3663], ["N", 0.0, 0.8333, 0.3663], ["N", 1.0, 0.3333, 0.3663], ["H", 0.3333, 1.0, 0.3444], ["H", 0.1667, 0.1667, 0.3444], ["H", 0.3333, 0.5, 0.3444], ["H", 0.5, 0.8333, 0.3444], ["H", 0.6667, 0.6667, 0.3444], ["H", 0.6667, 0.1667, 0.3444], ["H", 0.8333, 0.5, 0.3444], ["H", 0.0, 0.8333, 0.3444], ["H", 1.0, 0.3333, 0.3444], ["Ga", 0.9957, 0.503, 0.0006], ["Ga", 0.1739, 0.8374, 0.0005], ["Ga", 0.0047, 0.0009, 0.999], ["Ga", 0.1633, 0.335, 0.9999], ["Ga", 0.3282, 0.6656, 0.9988], ["Ga", 0.3316, 0.1678, 0.9994], ["Ga", 0.5007, 0.4996, 0.0068], ["Ga", 0.6533, 0.8221, 0.9975], ["Ga", 0.5047, 0.0078, 0.9978], ["Ga", 0.6675, 0.3352, 0.9974], ["Ga", 0.843, 0.6751, 0.9975], ["Ga", 0.8367, 0.1615, 0.9996], ["N", 0.1653, 0.6665, 0.0145], ["N", 0.34, 0.0072, 0.0139], ["N", 0.1657, 0.1696, 0.0138], ["N", 0.3337, 0.5014, 0.0136], ["N", 0.4961, 0.8345, 0.0125], ["N", 0.502, 0.3328, 0.0135], ["N", 0.67, 0.6667, 0.0131], ["N", 0.8293, 0.989, 0.0126], ["N", 0.6721, 0.1717, 0.0124], ["N", 0.8276, 0.5025, 0.0132], ["N", 0.006, 0.8371, 0.0137], ["N", 0.9974, 0.3342, 0.0139], ["Ga", 0.1664, 0.6668, 0.0558], ["Ga", 0.3347, 0.0008, 0.0555], ["Ga", 0.1661, 0.1666, 0.0555], ["Ga", 0.3315, 0.5003, 0.0563], ["Ga", 0.4996, 0.8341, 0.0548], ["Ga", 0.5007, 0.3313, 0.0561], ["Ga", 0.6697, 0.6691, 0.0559], ["Ga", 0.8329, 0.998, 0.0549], ["Ga", 0.6674, 0.1674, 0.0549], ["Ga", 0.8319, 0.5003, 0.0552], ["Ga", 0.001, 0.834, 0.0554], ["Ga", 0.999, 0.3333, 0.0556], ["N", 0.0, 0.5, 0.0696], ["N", 0.1667, 0.8333, 0.0696], ["N", 0.0, 0.0, 0.0696], ["N", 0.1667, 0.3333, 0.0696], ["N", 0.3333, 0.6667, 0.0696], ["N", 0.3333, 0.1667, 0.0696], ["N", 0.5, 0.5, 0.0696], ["N", 0.6667, 0.8333, 0.0696], ["N", 0.5, 0.0, 0.0696], ["N", 0.6667, 0.3333, 0.0696], ["N", 0.8333, 0.6667, 0.0696], ["N", 0.8333, 0.1667, 0.0696], ["Ga", 0.0, 0.5, 0.1117], ["Ga", 0.1667, 0.8333, 0.1117], ["Ga", 0.0, 0.0, 0.1117], ["Ga", 0.1667, 0.3333, 0.1117], ["Ga", 0.3333, 0.6667, 0.1117], ["Ga", 0.3333, 0.1667, 0.1117], ["Ga", 0.5, 0.5, 0.1117], ["Ga", 0.6667, 0.8333, 0.1117], ["Ga", 0.5, 0.0, 0.1117], ["Ga", 0.6667, 0.3333, 0.1117], ["Ga", 0.8333, 0.6667, 0.1117], ["Ga", 0.8333, 0.1667, 0.1117], ["N", 0.1667, 0.6667, 0.1255], ["N", 0.3333, 1.0, 0.1255], ["N", 0.1667, 0.1667, 0.1255], ["N", 0.3333, 0.5, 0.1255], ["N", 0.5, 0.8333, 0.1255], ["N", 0.5, 0.3333, 0.1255], ["N", 0.6667, 0.6667, 0.1255], ["N", 0.8333, 1.0, 0.1255], ["N", 0.6667, 0.1667, 0.1255], ["N", 0.8333, 0.5, 0.1255], ["N", 0.0, 0.8333, 0.1255], ["N", 1.0, 0.3333, 0.1255], ["Ga", 0.1667, 0.6667, 0.1676], ["Ga", 0.3333, 1.0, 0.1676], ["Ga", 0.1667, 0.1667, 0.1676], ["Ga", 0.3333, 0.5, 0.1676], ["Ga", 0.5, 0.8333, 0.1676], ["Ga", 0.5, 0.3333, 0.1676], ["Ga", 0.6667, 0.6667, 0.1676], ["Ga", 0.8333, 1.0, 0.1676], ["Ga", 0.6667, 0.1667, 0.1676], ["Ga", 0.8333, 0.5, 0.1676], ["Ga", 0.0, 0.8333, 0.1676], ["Ga", 1.0, 0.3333, 0.1676], ["N", 0.0, 0.5, 0.1814], ["N", 0.1667, 0.8333, 0.1814], ["N", 0.0, 0.0, 0.1814], ["N", 0.1667, 0.3333, 0.1814], ["N", 0.3333, 0.6667, 0.1814], ["N", 0.3333, 0.1667, 0.1814], ["N", 0.5, 0.5, 0.1814], ["N", 0.6667, 0.8333, 0.1814], ["N", 0.5, 0.0, 0.1814], ["N", 0.6667, 0.3333, 0.1814], ["N", 0.8333, 0.6667, 0.1814], ["N", 0.8333, 0.1667, 0.1814], ["Ga", 0.0, 0.5, 0.2235], ["Ga", 0.1667, 0.8333, 0.2235], ["Ga", 0.0, 0.0, 0.2235], ["Ga", 0.1667, 0.3333, 0.2235], ["Ga", 0.3333, 0.6667, 0.2235], ["Ga", 0.3333, 0.1667, 0.2235], ["Ga", 0.5, 0.5, 0.2235], ["Ga", 0.6667, 0.8333, 0.2235], ["Ga", 0.5, 0.0, 0.2235], ["Ga", 0.6667, 0.3333, 0.2235], ["Ga", 0.8333, 0.6667, 0.2235], ["Ga", 0.8333, 0.1667, 0.2235], ["N", 0.1667, 0.6667, 0.2373], ["N", 0.3333, 1.0, 0.2373], ["N", 0.1667, 0.1667, 0.2373], ["N", 0.3333, 0.5, 0.2373], ["N", 0.5, 0.8333, 0.2373], ["N", 0.5, 0.3333, 0.2373], ["N", 0.6667, 0.6667, 0.2373], ["N", 0.8333, 1.0, 0.2373], ["N", 0.6667, 0.1667, 0.2373], ["N", 0.8333, 0.5, 0.2373], ["N", 0.0, 0.8333, 0.2373], ["N", 1.0, 0.3333, 0.2373], ["H", 0.3333, 1.0, 0.2592], ["H", 0.1667, 0.1667, 0.2592], ["H", 0.3333, 0.5, 0.2592], ["H", 0.5, 0.8333, 0.2592], ["H", 0.6667, 0.6667, 0.2592], ["H", 0.6667, 0.1667, 0.2592], ["H", 0.8333, 0.5, 0.2592], ["H", 0.0, 0.8333, 0.2592], ["H", 1.0, 0.3333, 0.2592], ["Ho", 0.6699, 0.1106, 0.7364], ["Ho", 0.9183, 0.3755, 0.8622], ["O", 0.921, 0.8507, 0.7619], ["O", 0.6577, 0.336, 0.9556], ["O", 0.1671, 0.7431, 0.9063], ["O", 0.6497, 0.8132, 0.6419], ["Ho", 0.7298, 0.8375, 0.7432], ["O", 0.4655, 0.2937, 0.7032], ["O", 0.905, 0.8772, 0.9034], ["O", 0.3861, 0.7238, 0.6803], ["Ho", 0.2383, 0.2216, 0.805], ["O", 0.0116, 0.0026, 0.6431], ["O", 0.5012, 0.5009, 0.6473], ["Ho", 0.842, 0.1483, 0.8022], ["O", 0.4682, 0.8111, 0.8976], ["Ho", 0.1687, 0.202, 0.9335], ["O", 0.2575, 0.8931, 0.7537], ["O", 0.7136, 0.8961, 0.7897], ["O", 0.0895, 0.6802, 0.7968], ["Ho", 0.6731, 0.6751, 0.67], ["Ho", 0.1868, 0.5218, 0.6785], ["O", 0.0023, 0.8139, 0.7013], ["Ho", 0.2289, 0.0175, 0.8594], ["Ho", 0.0803, 0.265, 0.7331], ["Ho", 0.3268, 0.8124, 0.7168], ["O", 0.827, 0.1451, 0.6435], ["O", 0.5626, 0.2176, 0.7511], ["Ho", 0.3466, 0.1241, 0.7364], ["O", 0.1379, 0.1411, 0.698], ["O", 0.973, 0.5132, 0.9622], ["O", 0.7931, 0.473, 0.6942], ["O", 0.2403, 0.0588, 0.9083], ["O", 0.1854, 0.3632, 0.6455], ["Ho", 0.9073, 0.0335, 0.8714], ["O", 0.0112, 0.4993, 0.6459], ["O", 0.1421, 0.4786, 0.8507], ["O", 0.9226, 0.3744, 0.81], ["O", 0.2084, 0.8603, 0.9622], ["Ho", 0.8945, 0.8816, 0.8072], ["O", 0.5661, 0.1436, 0.8991], ["O", 0.3041, 0.6519, 0.9597], ["O", 0.3598, 0.9204, 0.8509], ["O", 0.525, 0.0278, 0.9581], ["Ho", 0.4553, 0.2309, 0.9235], ["Ho", 0.1556, 0.9761, 0.6721], ["O", 0.7612, 0.8977, 0.6957], ["Ho", 0.7277, 0.1824, 0.9321], ["O", 0.9883, 0.2967, 0.6949], ["Ho", 0.547, 0.6832, 0.8229], ["Ho", 0.2787, 0.6979, 0.871], ["O", 0.8733, 0.5406, 0.8544], ["O", 0.8387, 0.5447, 0.7594], ["O", 0.6719, 0.3158, 0.6417], ["Ho", 0.8343, 0.3192, 0.6693], ["Ho", 0.2659, 0.3858, 0.8719], ["O", 0.3368, 0.2026, 0.9613], ["Ho", 0.9729, 0.6507, 0.6722], ["Ho", 0.8107, 0.9299, 0.9392], ["O", 0.8654, 0.1446, 0.7533], ["Ho", 0.1126, 0.4845, 0.9347], ["O", 0.2724, 0.2541, 0.7564], ["Ho", 0.9357, 0.0856, 0.6744], ["Ho", 0.6663, 0.4389, 0.7304], ["O", 0.7267, 0.8514, 0.8503], ["Ho", 0.813, 0.5191, 0.9329], ["Ho", 0.4992, 0.612, 0.911], ["O", 0.3262, 0.1626, 0.6452], ["O", 0.0713, 0.2264, 0.8938], ["Ho", 0.3804, 0.481, 0.7521], ["O", 0.6055, 0.6079, 0.7329], ["O", 0.7898, 0.1471, 0.8489], ["O", 0.3421, 0.9984, 0.6978], ["O", 0.4938, 0.9978, 0.6424], ["O", 0.4728, 0.5885, 0.864], ["O", 0.6205, 0.7764, 0.9582], ["Ho", 0.075, 0.8618, 0.9297], ["O", 0.2899, 0.2292, 0.8493], ["O", 0.6626, 0.1351, 0.6919], ["Ho", 0.3653, 0.839, 0.9366], ["O", 0.0121, 0.1256, 0.813], ["O", 0.1192, 0.6402, 0.7066], ["O", 0.892, 0.3856, 0.9101], ["O", 0.7511, 0.6578, 0.8181], ["Ho", 0.2886, 0.8678, 0.8012], ["Ho", 0.8053, 0.6972, 0.8668], ["O", 0.5463, 0.8914, 0.7319], ["O", 0.8404, 0.1268, 0.9611], ["O", 0.2726, 0.5457, 0.903], ["O", 0.3602, 0.7191, 0.8161], ["O", 0.1511, 0.3471, 0.9609], ["O", 0.14, 0.8118, 0.644], ["O", 0.6863, 0.5781, 0.9055], ["O", 0.0038, 0.8989, 0.8501], ["O", 0.7549, 0.0314, 0.9048], ["O", 0.1721, 0.4495, 0.7604], ["Ho", 0.5042, 0.1694, 0.6685], ["O", 0.8222, 0.6681, 0.6437], ["Ho", 0.3267, 0.332, 0.6742], ["Ho", 0.0184, 0.739, 0.7445], ["Ho", 0.8681, 0.5428, 0.806], ["O", 0.2408, 0.0307, 0.8086], ["O", 0.3775, 0.3719, 0.912], ["O", 0.8711, 0.7064, 0.9582], ["Ho", 0.5879, 0.0003, 0.8721], ["Ho", 0.169, 0.5216, 0.8034], ["Ho", 0.5813, 0.9135, 0.6723], ["O", 0.3724, 0.4741, 0.8], ["O", 0.2807, 0.4394, 0.7083], ["O", 0.0235, 0.0072, 0.9586]]}, "definitions": "The barrier for holes is the channel's valence edge less the insulator's, and that for electrons is the insulator's conduction edge less the channel's. By our own rule, the glass's valence edge passes over one filled level for every 20 anions, which in oxides usually puts it 0.2 to 0.7 eV under the highest, and with nitrogen can put it further. Its conduction edge passes over up to as many empty levels that are spread over fewer than ten atoms.", "run_times": ["r²SCAN and HSE06 on the channel's crystal in our DFT code (4 atoms): 11 s on 16 vCPUs (Intel Xeon).", "melt, quench and vibrations of the glass with PET-MAD, 6 runs (95 atoms): 888 to 1,069 s each on 4 vCPUs (Intel Xeon).", "r²SCAN relaxation of the glass in our DFT code, 6 runs (95 atoms): 86 to 418 s each on 16 vCPUs (AMD EPYC).", "levels of the glass in our DFT code, once with HSE06 and twice with dielectric-dependent PBE0, 6 runs (95 atoms): 182 to 625 s each on 16 vCPUs (AMD EPYC, Intel Xeon).", "melt and quench of the insulator on the channel with PET-MAD, 10 runs (277 atoms): 748 to 1,591 s each on 16 vCPUs (AMD EPYC, Intel Xeon).", "r²SCAN relaxation of the stack in our DFT code, 10 runs (367 atoms): 427 to 1,681 s each on 16 vCPUs (Intel Xeon)."]}